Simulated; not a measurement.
{"formula": "V7Al", "space_group": "R-3m", "property": "orbital make-up of the electronic states", "method": {"name": "r²SCAN, with Löwdin's projections of the states", "program": "our DFT code", "known_error": "In our tests on 61 crystals, our DFT code and VASP agreed within 0.05 eV on a centre and 1 point on a share nine times in ten, but another choice of orbitals often changes a share by 10 to 60% of itself, and typically moves a centre by 0.1 eV, or by 0.3 for an early metal's d and 0.7 for a metal's p."}, "notes": ["Our DFT code projects the states on free atoms' orbitals, made orthogonal by Löwdin's method, and our own script averages over energy, so counts and shares are approximate.", "A shell's centre is the mean energy of the middle 80% of its filled states, over all its element's atoms, and its marks are the means around their 10% and 90% points. Its count includes its share of the bonds, so a formally empty shell has one too.", "Energies are from the Fermi level, and states are counted down to −17 eV. A shell may have gaps between its marks, so its centre is a mean and needn't be a level. Weight in a distant band can pull a mark far out, and the centre too.", "Densities of states are of both spins, and are converged to about 5%, except beside narrow peaks and in dips. Those at the Fermi level are averaged over about 0.1 eV, so beside a steep edge they take in its tail.", "The rest of the states lies in shells that aren't named, such as most elements' outer s, or in no orbital, as between the atoms. Most metals' empty p shells aren't projected on, so their neighbours' counts and shares take in part of that weight."], "caution": "The crystal's structure or ground state is in some doubt; see the notes after the results.", "values": {"filled_shells": {"V 3d": {"electrons_per_atom": 4.0, "centre_eV": -1.49, "lower_mark_eV": -3.1, "upper_mark_eV": -0.3}, "Al 3p": {"electrons_per_atom": 2.7, "centre_eV": -2.92, "lower_mark_eV": -5.4, "upper_mark_eV": -0.7}}, "states_at_the_fermi_level_per_eV_per_atom": 1.19, "mean_states_per_eV_per_atom_in_ranges_from_the_fermi_level": {"−1.5 to 0 eV": 1.48, "−0.3 to 0 eV": 1.2, "0 to 0.3 eV": 1.19, "0 to 1.5 eV": 0.83}, "shares_at_the_fermi_level_percent": {"V 3d": 86, "Al 3p": 3, "the rest": 11}, "states_at_the_fermi_level_per_eV_per_atom_of_its_element": {"V 3d": 1.16, "Al 3p": 0.29}}, "structure": {"cell": {"a": 8.53, "c": 10.389}, "sites": [["V", "6c", 0, 0, 0.1212], ["V", "18h", 0.1638, 0.8362, 0.9581], ["V", "18h", 0.1638, 0.8362, 0.206], ["Al", "6c", 0, 0, 0.3724]], "relaxed_in": "r²SCAN", "starting_structure": "a calculated one from the Alexandria database"}, "ground_state": {"method": "r²SCAN", "program": "our DFT code", "energy_above_hull_meV_per_atom": 58, "magnetic_order": "ferrimagnetic", "kind_of_order_is_decided_in_this_method": false}, "notes_on_the_results": {"notes": ["Within 1.5 eV of the Fermi level the density of states, per eV and atom and averaged over about 0.1 eV, is highest (2.24) at −1.35 eV. It stays above half of that from −1.73 to +0.33 eV, which reaches beyond those 1.5 eV. Within 1.5 eV of the Fermi level it is lowest (0.48) at +0.85 eV.", "The remaining notes are on the crystal's structure and ground state.", "Another structure of this formula, one built by analogy with a form of Mg₇Al, in space group Cmmm, lies 35 meV per atom below the crystal.", "The magnetic order is undecided, since the lowest states are too close to rank with confidence. DFT often gives a metal weak moments that the real one lacks, so this one's may not be real."]}, "run_times": {"this_property": ["Our DFT code, r²SCAN single point with density of states (16 atoms, 6×6×6 k-mesh, 11×11×11 k-mesh for the density of states, spin-polarised): 65 s on 16 vCPUs (AMD EPYC)."]}}